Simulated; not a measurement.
{"formula": "PbSe", "space_group": "Fm-3m", "property": "Seebeck coefficient against doping and temperature", "of": {"carriers": "electrons"}, "method": {"name": "Boltzmann equation at a constant relaxation time, on HSE06's bands with spin–orbit coupling, as our own script fitted them to its levels and r²SCAN's", "program": "The DFT code and BoltzTraP2 26.3.1", "known_error": "In our tests on five undoped semimetals at 300 K, it had the wrong sign in two, and missed the measured coefficients by 8 to 79 μV/K, while it gave another, Fe₂VAl, a false gap of about 1 eV. In our tests on 16 doped crystals with gaps under 1 eV in r²SCAN, it missed 66 measured coefficients by 20 μV/K in the median, and nine in ten by under 70."}, "notes": ["BoltzTraP2 interpolated the bands from 132 k-points that symmetry leaves distinct, and misses further points near the edges by about 1 meV.", "The undoped values hang on the gap, and the coefficient above all on the assumption that electrons and holes have the same relaxation time. At 300 K they hold only for a perfect crystal, since a real one's defects can outnumber so few carriers.", "Each mass is that of one parabolic band with as many electrons and the same conductivity or Seebeck coefficient. Those are of the electrons alone, and count the undoped crystal's own among them.", "While one sign of carrier conducts, the coefficient depends on how the relaxation time changes with energy, and not on its length. The second set of values has scattering in proportion to the density of states, which in doped crystals missed measurements by more, nearly always falling short, and sometimes had the wrong sign.", "Doping only moves the Fermi level in the static crystal's bands, which is crude at 10²¹ per cm³. Phonon drag and polarons are left out, and whether the crystal can be so doped or so heated isn't calculated.", "The remaining notes are on the crystal's structure and ground state.", "Without spin–orbit coupling, the gap in r²SCAN+rVV10 of a compound of Pb, Bi or Po can be far wider than the real one, as it is in PbTe and Bi₂Te₃.", "With spin–orbit coupling a gap in r²SCAN+rVV10 is usually too narrow, so it needn't be nearer the real one than the gap without."], "caution": "Some of these results are doubtful; see the notes after them.", "values": {"net_doping_per_cm3": [1e+18, 1e+19, 1e+20, 1e+21], "seebeck_coefficient_microvolt_per_K": {"300 K": [-244, -110, -46, null], "600 K": [-88, -188, -93, null], "900 K": [-24, -145, -137, null]}, "seebeck_coefficient_with_scattering_by_density_of_states_microvolt_per_K": {"300 K": [-163, -39, -6, null], "600 K": [-61, -91, -18, null], "900 K": [-34, -73, -37, null]}, "conductivity_over_relaxation_time_1e18_per_ohm_m_s": {"300 K": [0.4, 3.0, 18, null], "600 K": [0.86, 2.6, 17, null], "900 K": [2.5, 3.2, 16, null]}, "undoped_seebeck_coefficient_microvolt_per_K": {"300 K": -6, "600 K": -8, "900 K": -5}, "undoped_seebeck_coefficient_with_scattering_by_density_of_states_microvolt_per_K": {"300 K": -17, "600 K": -20, "900 K": -27}, "undoped_conductivity_over_relaxation_time_1e18_per_ohm_m_s": {"300 K": 0.077, "600 K": 0.81, "900 K": 2.4}, "undoped_carriers_of_each_sign_per_cm3": {"300 K": 9.5e+16, "600 K": 1.5e+18, "900 K": 6.2e+18}, "fermi_level_above_the_conduction_band_bottom_eV": {"300 K": [0.0, 0.09, 0.28, null], "600 K": [-0.05, 0.05, 0.26, null], "900 K": [-0.05, 0.0, 0.23, null]}, "conductivity_mass_in_electron_masses": {"300 K": [0.072, 0.094, 0.16, null], "600 K": [0.1, 0.11, 0.17, null], "900 K": [0.13, 0.14, 0.18, null]}, "seebeck_mass_in_electron_masses": {"300 K": [0.15, 0.19, 0.34, null], "600 K": [0.2, 0.23, 0.36, null], "900 K": [0.27, 0.28, 0.39, null]}, "highest_power_factor_over_relaxation_time_1e10_W_per_m_K2_s": {"300 K": 5.0, "600 K": 20, "900 K": 43}, "doping_at_that_power_factor_per_cm3": {"300 K": 4e+20, "600 K": 4e+20, "900 K": 5e+20}, "seebeck_coefficient_at_that_power_factor_microvolt_per_K": {"300 K": -31, "600 K": -60, "900 K": -86}, "with_a_coefficient_of_at_least_100_microvolt_per_K": {"highest_power_factor_over_relaxation_time_1e10_W_per_m_K2_s": {"300 K": 3.6, "600 K": 14, "900 K": 39}, "doping_at_that_power_factor_per_cm3": {"300 K": 1e+19, "600 K": 8e+19, "900 K": 3e+20}, "seebeck_coefficient_at_that_power_factor_microvolt_per_K": {"300 K": -100, "600 K": -100, "900 K": -100}}, "gap_of_these_bands_eV": 0.14}, "structure": {"cell": {"a": 6.14}, "sites": [["Pb", "4a", 0, 0, 0], ["Se", "4b", 0.5, 0.5, 0.5]], "relaxed_in": "r²SCAN+rVV10", "starting_structure": "a measured one from the Crystallography Open Database"}, "ground_state": {"method": "r²SCAN+rVV10", "program": "dft", "energy_above_hull_meV_per_atom": 0, "magnetic_order": "none"}, "notes_on_the_results": {"notes": ["The bands are r²SCAN's, corrected by a fit to HSE06's own levels at 58 k-points. Near the edges the fit misses a point that is left out of it by about 3 meV, on average.", "The bands have a gap of 0.14 eV, against a gap of 0.05 eV in r²SCAN with spin–orbit coupling. A narrow gap or an overlap can change much with the method, and these results with it.", "Within 0.3 eV of their bottom, the conduction bands have minima at L (4 valleys). Valleys with a barrier of under 15 meV between them count as one.", "The undoped crystal's own electrons and holes change the coefficient by 10 μV/K or more up to 10¹⁹ per cm³ at 600 K and up to 10¹⁹ at 900 K, and the second set's often at heavier doping and lower temperature too. Those values hang on the gap, and on giving electrons and holes the same relaxation time.", "A null Seebeck coefficient at one doping is where the Fermi level would lie over 0.5 eV beyond the gap, which wasn't calculated.", "The highest power factor is sought among the dopings of 10¹⁷ to 10²¹ per cm³ that give the coefficient the carriers' own sign, and leave the Fermi level within 0.5 eV of the gap. At 300, 600 and 900 K it is still rising at one of those limits. At 300, 600 and 900 K its coefficient is under 100 μV/K in size, so the carriers' own conduction of heat would leave a poor thermoelectric.", "The remaining notes are on the crystal's structure and ground state.", "An estimate puts this formula's other structure higher. It rests on a stored DFT result in the DFT code's r²SCAN+rVV10."]}, "run_times": {"this_property": ["r²SCAN single point, 2 runs (2 atoms): 1 s (6×6×6 k-mesh) and 2 s (9×9×9 k-mesh) on 4 vCPUs (Intel Xeon).", "r²SCAN single point with band energies, 2 runs (2 atoms, 7×7×7 k-mesh): 2 s (bands at 73 k-points) and 2 s (bands at 3 k-points) on 4 vCPUs (Intel Xeon).", "r²SCAN+SOC single point with band energies, 5 runs (2 atoms, 7×7×7 k-mesh): from 6 s (bands at 8 k-points) to 15 s (bands at 96 k-points) on 4 vCPUs (AMD EPYC), summing to 43 s.", "Gaussian-process model of a hybrid's correction to the bands, 3 runs: 1 s each on 4 vCPUs (AMD EPYC), summing to 3 s.", "HSE06+SOC single point with band energies, 2 runs (2 atoms, 5×5×5 k-mesh, light settings): 2.3 min (bands at 20 k-points) and 3.0 min (bands at 28 k-points) on 16 vCPUs (AMD EPYC).", "BoltzTraP2, band interpolation and Boltzmann transport (2 atoms, 2 bands, 132 irreducible k-points): 12 s on 4 vCPUs (AMD EPYC).", "BoltzTraP2, band interpolation and search for valleys (2 atoms, 2 bands, 132 irreducible k-points): 12 s on 4 vCPUs (AMD EPYC).", "Together these used 90 vCPU-minutes."]}}